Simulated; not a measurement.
{"formula": "Cu3(AsO4)2", "space_group": "P2_1/c", "property": "band gap and magnetic moments under pressure", "method": {"name": "r²SCAN, from cells of slightly less and more volume with the shape and atoms relaxed, at 0 K", "program": "dft", "known_error": "In our tests of r²SCAN on nine mostly stiff crystals without moments, the gap's dE/d ln V was on average 1.0 eV from the measured one and its dE/dP 7 meV per GPa, though a soft crystal's error per GPa can be many times that, and those tests say nothing of a magnet's slopes."}, "notes": ["The remaining notes are on the crystal's structure and ground state.", "r²SCAN can choose the wrong magnetic order, or give one to a crystal that really has none."], "caution": "Some of these results are doubtful; see the notes after them.", "structure": {"cell": {"a": 5.416, "b": 11.589, "c": 5.092, "beta": 111.84}, "sites": [["Cu", "2a", 0, 0, 0], ["Cu", "4e", 0.3559, 0.1639, 0.7488], ["As", "4e", 0.2352, 0.6147, 0.1088], ["O", "4e", 0.0417, 0.1845, 0.4079], ["O", "4e", 0.2306, 0.0106, 0.7913], ["O", "4e", 0.2792, 0.5823, 0.805], ["O", "4e", 0.493, 0.1881, 0.1709]], "relaxed_in": "r²SCAN", "starting_structure": "a measured one from the Crystallography Open Database"}, "values": {"gap_slope_with_pressure_meV_per_GPa": 5.1, "gap_slope_with_log_volume_eV": -0.55, "least_direct_gap_slope_with_log_volume_eV": -1.16, "log_moment_slope_with_log_volume": 0.16, "hydrostatic_bulk_modulus_GPa": 109}, "ground_state": {"method": "r²SCAN", "program": "dft", "energy_above_hull_meV_per_atom": 0, "band_gap_eV": 1.24, "magnetic_order": "antiferromagnetic"}, "notes_on_the_results": {"notes": ["With 2% less and more volume (steps of 0.02 in ln V), and the shape and atoms relaxed, in the same magnetic order, the pressure changes by +2.30 and −2.07 GPa, which is a bulk modulus of 109 GPa. Each 1% of volume changes a by 0.39%, b by 0.31% and c by 0.38%, and the angles too.", "The r²SCAN gap changes by +11 meV when squeezed and by −11 meV when stretched, so dE/d ln V is −0.55 eV and dE/dP is 5.1 meV per GPa.", "The least direct gap changes by +23 meV when squeezed and by −24 meV when stretched, so its dE/d ln V is −1.16 eV and its dE/dP is 10.6 meV per GPa.", "The integral of the spin density's size, which is 0.22 μB per atom, changes by −0.31% when squeezed and by +0.31% when stretched, so d ln m/d ln V is 0.16.", "A slope of under 1 eV in the volume is within the method's error, so even its sign is unsure.", "The remaining notes are on the crystal's structure and ground state.", "Without a U, the gap in r²SCAN of a compound with moments on an open d shell can be several times too narrow."]}, "run_times": {"this_property": ["r²SCAN relaxation in a fixed cell, 7 runs (26 atoms, 140 k-points, spin-polarised): from 57 s to 3.0 min (both of those: 2 steps) on 16 vCPUs, summing to 11 min.", "r²SCAN single point with band energies, 3 runs (26 atoms, 140 k-points, spin-polarised): from 32 s (bands at 40 k-points) to 43 s (bands at 58 k-points) on 16 vCPUs (AMD EPYC), summing to 1.8 min.", "Together these used 3.5 vCPU-hours."]}}